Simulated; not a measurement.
{"material": "amorphous SiO₂/largely crystalline HfO₂ with an oxide layer of 75% Zr and 25% Ce", "family": "dipole layers between amorphous silica and largely crystalline hafnia", "design": {"dopant": "Ce", "codopant": "Zr", "share": 75}, "added_cations_1e14_per_cm2": {"Ce": 1.81, "Zr": 5.44}, "method": "Learned potentials made this structure. NEP89 quenched the two films, and PET-MAD relaxed them, and then, with every mass set to 25 u, melted the middle of the stack at 5000 K, held it at 3200 K for 4.5 ps, cooled it to 1400 K in 9 ps and then to 100 K, and relaxed it. r²SCAN at 500 eV (PAW, Γ point, dipole correction) then relaxed it for up to 12 steps, towards 0.12 eV/Å. Atoms tagged 0 stayed where the potentials put them, and those tagged 2 moved as one body. The undoped stacks' and crystalline oxides' values were calculated beforehand in the DFT code, with the same PAW files. A threshold shift is the vacuum step of a blank, which is the same stack with a layer of HfO₂, less this stack's.", "check_against_measurements": "This method missed its check: for six elements, differences between mean shifts were 0.32 V off, where 0.25 was allowed and predicting no change gives 0.44. That supports a large change's direction, and not its size. The other quantities are unchecked. No measured shift was compared for Ce. No measured shift was compared for Zr.", "limits": "There is no silicon channel, gate metal or fixed charge, and the layer was put at the interface by hand. The potentials have no explicit long-range electrostatics. PET-MAD's energies favour large dipoles more than r²SCAN's do, so it probably exaggerates differences between layers. The slab's free faces can set its gap. The melt's height is fixed by an assumed volume for each oxide, which the added thickness mostly repeats.", "note": "This is one small glass. Its step scatters from glass to glass by 0.6 to 1.2 V, depending on the layer, so only the mean of many is a prediction. A state's shares are as the DFT code divides it among the atoms, and another division would give other shares.", "zero_of_the_shifts": "The blank only adds HfO₂ to HfO₂, which should shift nothing, yet its vacuum step lies 0.26 ± 0.05 V from that of the stack with no layer, for an unknown cause. So the zero of these shifts is unsure by about that much, and those from the blank were mostly more negative than the measured ones.", "threshold_shift_of_all_cells_V": {"mean": -0.289, "standard_error": 0.06, "cells": 124, "mean_from_the_stack_with_no_layer": -0.02}, "r2SCAN": {"vacuum_step_hafnia_less_silica_eV": -1.523, "slab_gap_eV": 1.646, "highest_filled_state_shares": {"O": 0.95, "Si": 0.02, "Hf": 0.01, "Ce": 0.01, "Zr": 0.02}, "lowest_empty_state_shares": {"O": 0.04, "Si": 0.0, "Hf": 0.0, "Ce": 0.96, "Zr": 0.0}, "threshold_shift_V": 0.496, "largest_force_left_eV_per_angstrom": 0.566, "dopants": {"Ce": {"effective_coordination_number": 4.99, "oxygen_bond_angstrom": 2.248, "share_of_its_oxygens_on_Si": 0.2, "share_of_its_oxygens_on_Hf": 0.4}, "Zr": {"effective_coordination_number": 4.88, "oxygen_bond_angstrom": 2.081, "share_of_its_oxygens_on_Si": 0.17, "share_of_its_oxygens_on_Hf": 0.57}}, "Si_O_Si_bridges": 45, "oxygens_on_one_Si": 6, "O_O_bonds": 0}, "structure_from_the_learned_potentials": {"cell_angstrom": [10.5, 10.5, 29.0], "elements": "O Si O Si O O O O O O Si O Si O O O O Si O Si O O O Si O O Si O O O O Si Si Si O O Si O Si O O O O O O O Si Si Si O Si O Si Si O Si O O O O Si O Si Si O O O O O O Si O O Hf O O O O O O O Hf O O Hf O O Hf Hf Hf Hf O O O O O Hf O O O O O Hf O Hf Hf Hf O Hf O Hf Hf O O O Hf O Hf Hf O O O O Hf O O O O O O Hf O O Hf O O Hf O O Hf Hf O O O O O O Ce O O O Zr O O O O O O O Zr Zr Zr O Zr O O Ce Zr", "tags": "100011000101101101011011100110011111000111001110001001111000010000000100112112122211122211122211212112212121122112112112212212222112221121122211111111111111111111111111", "positions_angstrom": [[1.287, 3.559, 9.941], [8.499, 0.38, 6.45], [6.005, 5.307, 8.042], [9.253, 5.872, 6.985], [5.241, 2.501, 11.882], [6.973, 3.869, 9.976], [2.183, 1.842, 8.23], [8.112, 10.235, 7.893], [0.698, 2.908, 6.31], [6.251, 9.116, 9.594], [9.8, 2.844, 7.157], [9.637, 4.913, 10.107], [1.032, 2.089, 9.282], [5.594, 0.103, 7.423], [1.724, 1.373, 12.862], [8.0, 4.418, 12.41], [1.512, 9.627, 7.899], [5.921, 9.127, 11.208], [10.091, 1.973, 8.494], [9.157, 6.464, 9.884], [4.404, 3.994, 9.855], [7.318, 10.379, 5.438], [6.606, 1.14, 9.687], [4.216, 4.719, 11.318], [5.23, 0.065, 11.61], [7.854, 5.862, 6.152], [1.434, 7.113, 6.135], [3.135, 6.905, 14.433], [2.872, 8.413, 9.833], [1.994, 0.681, 5.87], [9.397, 4.352, 7.523], [0.511, 6.865, 12.247], [8.367, 10.411, 12.546], [0.499, 1.284, 11.833], [9.854, 0.128, 11.918], [7.393, 9.186, 11.974], [5.011, 2.874, 6.235], [5.503, 6.865, 5.934], [4.252, 7.87, 5.942], [7.646, 6.402, 10.507], [8.712, 10.3, 14.101], [1.157, 0.954, 10.389], [9.069, 6.907, 8.248], [4.816, 9.271, 5.226], [10.11, 7.317, 10.908], [10.334, 6.944, 13.715], [7.155, 4.99, 11.17], [2.5, 8.381, 8.291], [2.096, 2.129, 6.626], [8.59, 2.023, 6.427], [3.229, 7.589, 11.176], [5.71, 4.23, 5.654], [5.738, 3.947, 8.918], [0.226, 4.14, 11.035], [5.678, 5.251, 11.842], [6.191, 1.366, 11.256], [10.254, 2.772, 11.8], [1.685, 7.072, 7.755], [0.053, 6.23, 6.017], [9.991, 10.393, 6.144], [1.025, 9.971, 6.369], [3.367, 6.026, 10.878], [6.66, 10.376, 8.605], [6.28, 5.552, 6.441], [3.852, 8.416, 7.409], [5.303, 1.534, 5.353], [3.381, 3.003, 6.201], [5.571, 2.79, 7.779], [1.128, 8.597, 5.54], [7.526, 1.287, 12.193], [5.718, 0.02, 5.8], [2.946, 6.941, 5.45], [3.079, 2.726, 14.908], [1.213, 3.987, 17.545], [6.323, 9.201, 21.954], [8.009, 5.335, 20.122], [4.562, 0.167, 16.56], [6.321, 3.955, 21.955], [6.058, 5.532, 17.94], [8.074, 3.628, 23.766], [8.073, 8.88, 23.767], [4.571, 5.069, 22.249], [8.363, 7.711, 19.464], [1.308, 10.29, 15.906], [4.624, 4.022, 18.411], [9.822, 9.203, 21.95], [1.08, 1.186, 23.714], [8.072, 10.318, 22.24], [9.879, 1.236, 19.666], [2.718, 1.5, 19.66], [6.483, 1.627, 19.669], [9.825, 1.228, 21.759], [4.574, 1.186, 23.713], [2.819, 3.956, 21.956], [1.361, 4.965, 15.703], [6.034, 2.651, 17.74], [4.574, 10.316, 22.241], [4.415, 0.079, 20.087], [1.07, 3.626, 23.774], [5.582, 8.047, 15.311], [4.602, 2.649, 19.882], [6.322, 6.479, 21.764], [2.822, 7.732, 23.345], [9.964, 10.276, 18.072], [2.822, 2.48, 23.341], [2.708, 1.201, 16.213], [9.823, 2.482, 23.342], [2.641, 0.142, 18.165], [1.216, 9.105, 17.705], [1.068, 8.88, 23.768], [1.072, 5.067, 22.248], [8.006, 9.281, 18.217], [3.199, 8.379, 17.156], [2.825, 1.233, 21.753], [5.132, 4.968, 15.258], [2.732, 6.544, 19.648], [4.568, 3.626, 23.769], [6.345, 6.664, 19.61], [9.765, 6.223, 19.578], [9.825, 3.952, 21.955], [8.065, 1.19, 23.711], [4.355, 7.8, 19.646], [1.078, 6.439, 23.717], [1.071, 10.319, 22.24], [8.138, 10.438, 20.077], [2.827, 6.482, 21.761], [2.821, 9.207, 21.959], [9.822, 6.478, 21.764], [8.074, 6.438, 23.719], [7.981, 5.474, 15.237], [4.563, 9.459, 18.401], [6.32, 1.229, 21.755], [4.574, 8.876, 23.767], [6.323, 7.73, 23.346], [1.121, 0.173, 20.205], [6.24, 8.136, 18.052], [9.823, 7.735, 23.343], [4.655, 5.298, 20.094], [1.067, 5.308, 20.168], [6.32, 2.481, 23.339], [8.074, 5.068, 22.246], [4.572, 6.436, 23.723], [1.104, 7.698, 19.19], [6.341, 0.118, 18.353], [8.41, 7.567, 16.686], [8.043, 2.383, 15.476], [7.907, 10.44, 16.505], [9.73, 0.823, 15.677], [4.728, 8.103, 11.665], [1.912, 7.738, 12.135], [3.463, 4.111, 12.665], [3.203, 4.947, 14.603], [0.753, 2.29, 16.483], [0.518, 7.826, 16.42], [5.583, 1.976, 14.564], [0.911, 2.58, 19.229], [8.266, 2.422, 19.456], [3.096, 2.694, 17.737], [0.835, 5.257, 12.035], [3.739, 8.634, 15.188], [3.741, 1.736, 13.271], [6.641, 6.645, 16.255], [10.14, 5.298, 17.769], [9.992, 6.391, 15.672], [3.517, 0.02, 14.307], [2.886, 5.202, 18.116], [6.923, 3.756, 14.15], [6.363, 1.25, 16.317]]}, "structure_after_r2SCAN": {"cell_angstrom": [10.5, 10.5, 29.0], "elements": "O Si O Si O O O O O O Si O Si O O O O Si O Si O O O Si O O Si O O O O Si Si Si O O Si O Si O O O O O O O Si Si Si O Si O Si Si O Si O O O O Si O Si Si O O O O O O Si O O Hf O O O O O O O Hf O O Hf O O Hf Hf Hf Hf O O O O O Hf O O O O O Hf O Hf Hf Hf O Hf O Hf Hf O O O Hf O Hf Hf O O O O Hf O O O O O O Hf O O Hf O O Hf O O Hf Hf O O O O O O Ce O O O Zr O O O O O O O Zr Zr Zr O Zr O O Ce Zr", "tags": "100011000101101101011011100110011111000111001110001001111000010000000100112112122211122211122211212112212121122112112112212212222112221121122211111111111111111111111111", "positions_angstrom": [[1.243, 3.652, 9.857], [8.499, 0.38, 6.45], [6.005, 5.307, 8.042], [9.253, 5.872, 6.985], [5.204, 2.463, 11.806], [6.956, 3.863, 9.968], [2.183, 1.842, 8.23], [8.112, 10.235, 7.893], [0.698, 2.908, 6.31], [6.158, 9.086, 9.506], [9.8, 2.844, 7.157], [9.56, 4.946, 10.08], [1.045, 2.138, 9.283], [5.594, 0.103, 7.423], [1.191, 1.181, 13.141], [7.935, 4.404, 12.356], [1.512, 9.627, 7.899], [5.817, 9.073, 11.106], [10.091, 1.973, 8.494], [9.092, 6.489, 9.873], [4.362, 3.992, 9.782], [7.318, 10.379, 5.438], [6.644, 1.11, 9.696], [4.125, 4.691, 11.236], [5.134, 0.022, 11.505], [7.854, 5.862, 6.152], [1.434, 7.113, 6.135], [2.891, 6.678, 14.293], [2.845, 8.432, 9.834], [1.994, 0.681, 5.87], [9.397, 4.352, 7.523], [0.451, 6.87, 12.21], [8.34, 10.305, 12.276], [0.323, 1.284, 11.794], [9.634, 0.21, 11.385], [7.3, 9.114, 11.822], [5.011, 2.874, 6.235], [5.503, 6.865, 5.934], [4.252, 7.87, 5.942], [7.573, 6.421, 10.489], [9.005, 9.992, 13.687], [1.331, 1.136, 10.512], [9.069, 6.907, 8.248], [4.816, 9.271, 5.226], [10.039, 7.347, 10.898], [10.259, 6.927, 13.663], [7.085, 5.003, 11.144], [2.5, 8.381, 8.291], [2.096, 2.129, 6.626], [8.59, 2.023, 6.427], [3.159, 7.566, 11.152], [5.71, 4.23, 5.654], [5.738, 3.947, 8.918], [0.171, 4.176, 10.964], [5.585, 5.212, 11.789], [6.138, 1.308, 11.228], [10.166, 2.81, 11.691], [1.685, 7.072, 7.755], [0.053, 6.23, 6.017], [9.991, 10.393, 6.144], [1.025, 9.971, 6.369], [3.278, 6.009, 10.831], [6.66, 10.376, 8.605], [6.28, 5.552, 6.441], [3.852, 8.416, 7.409], [5.303, 1.534, 5.353], [3.381, 3.003, 6.201], [5.571, 2.79, 7.779], [1.128, 8.597, 5.54], [7.414, 1.179, 12.246], [5.718, 0.02, 5.8], [2.946, 6.941, 5.45], [3.014, 2.534, 14.698], [1.164, 3.73, 17.334], [6.305, 8.791, 21.542], [8.012, 5.012, 19.738], [4.463, -0.243, 16.186], [6.303, 3.544, 21.544], [6.041, 5.186, 17.59], [8.056, 3.218, 23.355], [8.055, 8.469, 23.356], [4.553, 4.658, 21.837], [8.36, 7.38, 18.993], [1.372, 9.867, 15.714], [4.62, 3.686, 18.023], [9.804, 8.792, 21.539], [1.062, 0.776, 23.302], [8.054, 9.907, 21.829], [9.789, 0.915, 19.285], [2.712, 1.233, 19.308], [6.432, 1.217, 19.275], [9.807, 0.817, 21.348], [4.556, 0.776, 23.302], [2.802, 3.545, 21.544], [1.236, 4.666, 15.489], [5.963, 2.26, 17.345], [4.556, 9.906, 21.83], [4.481, -0.276, 19.71], [1.052, 3.216, 23.362], [5.276, 7.793, 15.043], [4.58, 2.294, 19.514], [6.304, 6.068, 21.353], [2.804, 7.322, 22.934], [9.85, 10.072, 17.663], [2.804, 2.069, 22.929], [2.642, 0.927, 15.939], [9.805, 2.071, 22.93], [2.678, -0.101, 17.854], [1.144, 8.925, 17.707], [1.05, 8.469, 23.356], [1.054, 4.656, 21.837], [7.969, 8.922, 17.702], [3.036, 8.033, 17.024], [2.807, 0.822, 21.342], [5.013, 4.754, 15.031], [2.755, 6.229, 19.245], [4.55, 3.216, 23.358], [6.369, 6.303, 19.24], [9.777, 5.942, 19.214], [9.808, 3.541, 21.543], [8.047, 0.779, 23.3], [4.383, 7.449, 19.352], [1.06, 6.028, 23.306], [1.053, 9.908, 21.829], [8.079, 10.085, 19.684], [2.809, 6.072, 21.35], [2.803, 8.796, 21.547], [9.804, 6.068, 21.352], [8.056, 6.028, 23.308], [7.835, 5.146, 15.037], [4.546, 9.079, 18.059], [6.303, 0.818, 21.344], [4.556, 8.466, 23.356], [6.305, 7.32, 22.934], [1.05, -0.331, 19.711], [6.175, 7.771, 17.686], [9.805, 7.324, 22.932], [4.63, 4.923, 19.703], [1.089, 4.879, 19.687], [6.302, 2.071, 22.927], [8.056, 4.658, 21.835], [4.555, 6.025, 23.312], [1.089, 7.373, 19.054], [6.333, -0.252, 17.892], [8.19, 7.331, 16.227], [7.967, 2.022, 15.137], [7.872, 10.059, 15.984], [9.793, 0.54, 15.311], [4.661, 8.055, 11.638], [1.848, 7.758, 12.109], [3.319, 3.974, 12.481], [3.026, 4.733, 14.438], [0.728, 1.964, 16.257], [0.21, 7.572, 16.56], [5.411, 1.686, 14.307], [0.888, 2.206, 18.967], [8.192, 2.08, 19.073], [3.033, 2.415, 17.449], [0.789, 5.271, 11.985], [3.438, 8.451, 14.981], [3.63, 1.575, 13.073], [6.386, 6.367, 15.897], [10.014, 4.958, 17.445], [9.827, 6.204, 15.534], [3.351, -0.155, 13.973], [2.908, 4.917, 17.678], [6.847, 3.494, 13.971], [6.305, 0.839, 15.934]]}, "run_times": ["melt and quench of 2 cells with the learned potential PET-MAD, 64 runs (168 atoms): 2,177 to 7,781 s each on 4 vCPUs (AMD EPYC, Intel Xeon).", "r²SCAN relaxation, 128 runs (168 atoms): 385 to 3,536 s each on 16 vCPUs (AMD EPYC, Intel Xeon).", "HSE06 single point, 4 runs (168 atoms): 550 to 2,776 s each on 16 vCPUs (AMD EPYC, Intel Xeon)."]}